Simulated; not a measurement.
{"material": "amorphous Zn₅₂In₃₃Si₁₅ oxide", "nominal_atomic_percent": {"In": 14.25, "O": 56.8, "Si": 6.48, "Zn": 22.46}, "how_its_cells_were_made": "The learned potential PET-MAD-S 1.6 cooled 6 melts of about 98 atoms (starting temperature 2800 to 3300 K) at 61 to 72 K/ps, with its pressure corrected to DFT's, to 45% of their starting temperature, and then to 300 K in a few ps. VASP, in r²SCAN+rVV10 without spin, then relaxed each glass's atoms and volume at 0 K. Springs kept the hot anions from pairing. So fast a quench leaves more disorder than a real glass has, and the composition may really crystallise or unmix.", "cells": 6, "density": {"method": "The volume that VASP's r²SCAN+rVV10 gave after the learned potential's quench.", "known_error": "It was 4% from the measured density (root mean square) in 45 oxide glasses and dense films.", "g_per_cm3": 5.57}, "thermal_conductivity": {"method": "Calculated by the harmonic theory of Allen and Feldman, in r²SCAN+rVV10 without spin, by our plane-wave PAW DFT code. That relaxed each cell's atoms again at its volume, to 0.003 eV/Å, and found its force constants by perturbation theory, at 500 eV and Γ. They were interpolated to 4×4×4 wavevectors, with the long-ranged forces of the Born charges. A mode's diffusivity sums its couplings to the others by the heat flux, and we gave that sum's delta function a Gaussian's standard deviation of 1 meV, which is four spacings of the lower half of the modes. The modes have Bose–Einstein statistics, and the structure is frozen at every temperature. Anharmonicity, the long free paths of sound waves, any electrons' heat and a film's interfaces are left out.", "known_error": "It usually reads low, and it failed its check on films. For about 55 bulk oxide glasses at room temperature, it gave a median 0.8 of the measured value, and 0.65 to 1.1 for eight in ten. About a quarter of those were measured as diffusivities, which we multiplied by our own heat capacities. For 19 oxide and nitride films the median was 0.8 too, but that range was 0.5 to 1.6, and it predicted the changes between one laboratory's films no better than assuming none. In–Zn and In–Ga–Zn oxides read 0.45 to 0.75, and no oxide of Hf or Zr could be checked. Other temperatures are nearly unchecked, and the cold values can be much lower still, as Si₃N₄'s was at 100 K.", "numerical_tests": "In tests on three to fourteen oxide cells each, other k-points, a higher cutoff or HSE06 moved the value at 300 K by under 2%. Twice the atoms moved Al₂O₃'s by 2%, and SiO₂'s by −1 ± 8%. VASP's force constants, with our own sum, agreed within 3% in two cells.", "at_300_k_w_per_m_k": 0.707, "its_standard_error_over_the_cells": 0.006, "by_cell_at_300_k_w_per_m_k": {"1": 0.707, "2": 0.683, "3": 0.729, "4": 0.708, "5": 0.714, "6": 0.703}, "thermal_diffusivity_at_300_k_mm2_per_s": 0.28, "by_temperature_w_per_m_k": {"100 K": 0.426, "150 K": 0.544, "200 K": 0.62, "250 K": 0.672, "300 K": 0.707, "400 K": 0.75, "500 K": 0.774, "600 K": 0.788}}, "minimum_thermal_conductivity": {"method": "Cahill and Pohl's formula, for comparison, with the speeds of sound from Voigt's averages of VASP's r²SCAN+rVV10 elastic constants. For those a learned potential proposed how the ions follow a strain.", "known_error": "For about 75 oxides and nitrides, the value at 300 K was a median 1.0 times the measured one, and 0.7 to 1.6 for eight in ten. Such cells' Young's moduli average about a fifth under the measured ones, so the speeds are probably a tenth low.", "longitudinal_and_transverse_speeds_km_per_s": [5.08, 2.51], "at_300_k_w_per_m_k": 0.93, "at_high_temperature_w_per_m_k": 1.0}, "thermodynamics": {"method": "Our harmonic sums over the same r²SCAN+rVV10 modes of our DFT code, at constant volume.", "known_error": "They weren't checked against measurements. They leave out anharmonicity, expansion, the glass transition and the configurational entropy.", "heat_capacity_j_per_g_k": {"100 K": 0.21, "150 K": 0.298, "200 K": 0.366, "250 K": 0.416, "300 K": 0.453, "400 K": 0.501, "500 K": 0.529, "600 K": 0.547}, "vibrational_entropy_at_300_k_j_per_k_and_mole_of_atoms": 21.6, "zero_point_energy_mev_per_atom": 66.9}, "vibrations": {"method": "Our sums over the same harmonic r²SCAN+rVV10 modes and Allen–Feldman diffusivities of our DFT code, with the cells pooled. A participation ratio is 1 where all atoms share a mode's energy equally.", "known_error": "They weren't checked against measurements. In four cells of various glasses, VASP's wavenumbers agreed within about 5 cm⁻¹ (root mean square). So small a cell describes the lowest band poorly, and overstates a localised mode's participation ratio.", "columns": ["per cent of the modes", "their mean diffusivity in mm²/s", "per cent of the conductivity at 300 K", "their mean participation ratio at Γ", "per cent of the infrared intensity at Γ, by the Born charges of every cell"], "by_wavenumber_per_cm": {"0 to 100": [11.8, 0.485, 26.5, 0.27, 1.5], "100 to 200": [22.2, 0.363, 36.2, 0.34, 6.0], "200 to 300": [14.9, 0.224, 14.0, 0.36, 12.2], "300 to 400": [11.8, 0.18, 7.9, 0.27, 14.5], "400 to 500": [12.1, 0.195, 7.6, 0.25, 21.2], "500 to 600": [11.9, 0.181, 5.9, 0.22, 12.7], "600 to 700": [6.4, 0.084, 1.2, 0.1, 5.0], "700 to 800": [0.8, 0.024, 0.0, 0.04, 1.4], "800 to 900": [3.5, 0.044, 0.2, 0.06, 10.0], "900 to 1000": [3.9, 0.104, 0.4, 0.08, 13.1], "1000 to 1100": [0.7, 0.081, 0.1, 0.05, 2.3]}}, "dielectric_response": {"method": "Perturbation theory in r²SCAN+rVV10 by our DFT code, on a shifted 2×2×2 mesh, with the ions' part from the harmonic modes at Γ. One soft mode can dominate that part in a cell, so these are medians over every cell.", "known_error": "These weren't themselves checked against measurements. In 356 oxide cells both constants were a median 2% above those of a method in VASP, whose static constant erred by about 25% against measured oxides. That one was 1.6 to 1.8 times too high for five of nine films with much La or Zr, and only 0.4 to 0.6 of the four highest measured constants, those of Nb₂O₅, SrTa₂O₆, LaLuO₃ and a bismuth borate.", "electronic_dielectric_constant": 3.89, "static_dielectric_constant": 13.7, "mean_born_charges_e": {"In": 3.18, "O": -2.0, "Si": 3.18, "Zn": 2.1}}, "run_times": ["r²SCAN+rVV10 relaxation, perturbation theory with a field and Allen–Feldman sums in our DFT code, 6 runs (97 to 100 atoms): 370 to 705 s each on 16 vCPUs (AMD EPYC)."]}